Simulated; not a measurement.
{"material": "amorphous SiO₂/largely crystalline HfO₂ with an oxide layer of Ti, at 3.6×10¹⁴ cations/cm²", "family": "thinner and thicker dipole layers between amorphous silica and largely crystalline hafnia", "design": {"dopant": "Ti", "codopant": null, "share": 50, "cations": 4}, "added_cations_1e14_per_cm2": {"Ti": 3.63}, "method": "Learned potentials made this structure. NEP89 quenched the two films, and PET-MAD relaxed them, and then, with every mass set to 25 u, melted the middle of the stack at 5000 K, held it at 3200 K for 4.5 ps, cooled it to 1400 K in 9 ps and then to 100 K, and relaxed it. r²SCAN at 500 eV (PAW, Γ point, dipole correction) then relaxed it for up to 12 steps, towards 0.12 eV/Å. Atoms tagged 0 stayed where the potentials put them, and those tagged 2 moved as one body. The undoped stacks' and crystalline oxides' values were calculated beforehand in the DFT code, with the same PAW files. A threshold shift is the vacuum step of a blank, which is the same stack with a layer of HfO₂, less this stack's. The blank's layer has as many cations as this one. What HSE06 adds to the blank is taken from a blank with eight. No cell was tested for whether bonds still join the silica to the hafnia.", "check_against_measurements": "At this dose the method failed its check. With La, Al and Y, mean shifts from the blank were 0.165 V off, where predicting no shift gives 0.166, though the three came out in the measured order. From the stack with no layer, which wasn't the check's zero, they were 0.05 V off. The measured values were interpolated or scaled from other doses, and the other elements and quantities are unchecked at this one. Measured with Ti alone, in other stacks: about +0.25 V for 1 nm of its oxide (Maeng et al., Applied Physics Letters 96, 082905, 2010).", "limits": "There is no silicon channel, gate metal or fixed charge, and the layer was put at the interface by hand. The potentials have no explicit long-range electrostatics. PET-MAD's energies favour large dipoles more than r²SCAN's do, so it probably exaggerates differences between layers. The slab's free faces can set its gap. The melt's height is fixed by an assumed volume for each oxide, which the added thickness mostly repeats.", "note": "This is one small glass. Its step scatters from glass to glass by 0.6 to 1.2 V, depending on the layer, so only the mean of many is a prediction. A state's shares are as the DFT code divides it among the atoms, and another division would give other shares.", "zero_of_the_shifts": "The blank only adds HfO₂ to HfO₂, which should shift nothing, yet its vacuum step lies 0.21 ± 0.05 V from that of the stack with no layer, for an unknown cause. So the zero of these shifts is unsure by about that much, and those from the blank were mostly more negative than the measured ones. This layer's mean shift is negative from the blank and positive from the stack with no layer, so the calculation doesn't show which way it moves a threshold.", "threshold_shift_of_all_cells_V": {"mean": -0.083, "standard_error": 0.065, "cells": 126, "mean_from_the_stack_with_no_layer": 0.122}, "r2SCAN": {"vacuum_step_hafnia_less_silica_eV": -1.725, "slab_gap_eV": 3.466, "highest_filled_state_shares": {"O": 0.94, "Si": 0.0, "Hf": 0.06, "Ti": 0.0}, "lowest_empty_state_shares": {"O": 0.2, "Si": 0.0, "Hf": 0.03, "Ti": 0.78}, "threshold_shift_V": 1.061, "largest_force_left_eV_per_angstrom": 0.088, "dopants": {"Ti": {"effective_coordination_number": 4.04, "oxygen_bond_angstrom": 1.848, "share_of_its_oxygens_on_Si": 0.25, "share_of_its_oxygens_on_Hf": 0.75}}, "Si_O_Si_bridges": 45, "oxygens_on_one_Si": 6, "O_O_bonds": 0}, "structure_from_the_learned_potentials": {"cell_angstrom": [10.5, 10.5, 28.0], "elements": "O O O O O O O O O Si O O Si Si O Si Si Si O O O O O O O Si O O O O O Si O O O O O O O O O O Si Si Si O Si O O O Si O O O Si Si O O Si Si Si O Si O Si Si O O Si O Si Si O Hf O O Hf Hf Hf O O Hf Hf O O O O Hf O O O O Hf Hf Hf Hf Hf O O O O Hf Hf O O O Hf O Hf O O O Hf Hf O O Hf O O Hf O Hf O O O Hf Hf O O O O O O Hf O O O O O O O O O O Ti O Ti Ti O O O O Ti O O O", "tags": "011011101101010001010010001001110010000111001101111111010001000001001111211122121221111211221111112221122222122211212222221212211111221222121111111111111111", "positions_angstrom": [[2.528, 2.356, 7.968], [2.547, 8.168, 11.045], [9.896, 10.266, 11.149], [9.384, 2.866, 5.695], [2.73, 2.722, 12.348], [0.287, 3.958, 12.073], [1.433, 5.67, 16.773], [5.701, 1.542, 8.353], [4.273, 2.101, 10.386], [1.537, 7.334, 10.112], [9.777, 0.232, 5.965], [1.355, 5.846, 10.678], [1.121, 2.605, 8.742], [10.458, 10.448, 12.696], [4.651, 5.591, 5.425], [5.046, 5.304, 8.579], [5.757, 1.38, 6.74], [10.439, 9.594, 9.766], [10.267, 6.33, 7.78], [6.375, 3.868, 15.693], [6.161, 8.542, 8.083], [0.676, 4.146, 8.585], [9.85, 7.473, 14.622], [8.3, 8.687, 6.413], [2.06, 7.514, 8.566], [2.782, 2.344, 6.349], [3.14, 0.186, 11.627], [6.246, 7.569, 5.64], [6.214, 5.723, 7.548], [0.054, 8.006, 10.092], [1.528, 10.081, 9.575], [10.436, 5.34, 11.31], [2.756, 3.814, 5.661], [6.211, 10.37, 6.266], [6.838, 2.248, 10.816], [10.495, 1.789, 7.9], [9.468, 9.701, 8.419], [2.093, 6.323, 6.256], [4.251, 1.66, 6.127], [4.23, 9.37, 9.563], [1.162, 2.235, 10.296], [6.466, 8.377, 10.654], [6.706, 8.83, 6.586], [8.045, 3.649, 6.281], [2.882, 9.636, 10.428], [5.205, 1.512, 12.76], [3.29, 5.213, 6.244], [7.82, 8.067, 12.914], [0.536, 1.453, 12.748], [4.824, 6.672, 9.461], [3.824, 1.638, 11.854], [5.624, 4.06, 9.407], [7.246, 0.009, 12.083], [1.001, 9.285, 13.112], [1.117, 7.121, 7.295], [6.815, 1.554, 12.297], [1.428, 1.684, 5.7], [7.371, 4.934, 5.453], [9.78, 4.975, 8.547], [1.175, 2.627, 11.874], [6.162, 5.963, 5.942], [6.855, 2.518, 6.305], [9.676, 9.382, 6.848], [8.59, 4.231, 7.721], [10.389, 1.69, 6.269], [5.39, 8.216, 9.451], [3.717, 4.89, 7.774], [0.492, 8.458, 6.603], [6.717, 8.963, 12.138], [9.355, 5.152, 10.096], [5.664, 2.474, 9.686], [8.833, 6.919, 13.476], [3.165, 9.035, 22.575], [3.008, 5.525, 15.544], [10.266, 5.28, 18.893], [3.431, 0.69, 14.493], [1.416, 2.634, 22.145], [1.417, 7.883, 22.142], [1.233, 1.352, 18.458], [6.668, 6.594, 22.511], [4.418, 3.099, 17.495], [3.165, 5.219, 21.044], [4.916, 7.882, 22.143], [3.188, 0.429, 18.923], [8.539, 2.166, 16.162], [6.569, 10.432, 14.953], [6.472, 5.559, 18.779], [10.17, 10.469, 21.044], [9.373, 10.459, 13.91], [2.287, 6.597, 14.071], [10.164, 3.785, 22.568], [4.915, 9.349, 20.755], [8.483, 1.318, 18.207], [3.206, 2.064, 16.002], [6.482, 9.348, 16.874], [8.27, 3.946, 14.898], [0.048, 4.111, 17.059], [7.359, 7.664, 17.122], [10.167, 6.595, 22.511], [3.168, 1.345, 22.517], [1.417, 4.098, 20.753], [5.126, 1.498, 18.529], [3.237, 9.477, 17.076], [8.419, 9.353, 20.751], [1.418, 1.372, 20.563], [8.42, 6.624, 20.557], [8.416, 2.632, 22.138], [10.167, 9.036, 22.569], [4.625, 6.785, 18.508], [6.664, 3.783, 22.564], [4.913, 1.37, 20.557], [6.668, 1.343, 22.508], [8.487, 6.482, 18.236], [1.23, 6.803, 18.481], [4.916, 6.621, 20.559], [6.806, 2.715, 18.309], [4.915, 2.633, 22.138], [8.416, 4.102, 20.75], [8.422, 1.373, 20.555], [10.166, 5.218, 21.043], [1.419, 6.62, 20.559], [6.667, 10.467, 21.042], [10.146, 0.183, 18.899], [3.166, 3.786, 22.57], [8.334, 10.326, 16.751], [6.665, 5.218, 21.042], [3.166, 10.468, 21.048], [10.04, 7.723, 18.182], [4.704, 0.623, 16.784], [1.772, 2.945, 17.257], [2.795, 8.032, 18.403], [10.231, 3.916, 15.137], [1.419, 9.347, 20.751], [8.418, 7.885, 22.139], [6.707, 0.151, 18.765], [3.166, 6.593, 22.514], [10.167, 1.344, 22.514], [4.914, 4.1, 20.748], [3.114, 5.56, 19.01], [6.667, 9.034, 22.568], [1.92, 0.53, 16.739], [10.04, 2.611, 18.351], [7.993, 5.63, 13.936], [3.162, 3.723, 14.952], [4.84, 10.086, 14.302], [4.648, 8.836, 15.618], [1.119, 7.968, 14.406], [8.25, 0.718, 15.071], [8.566, 4.957, 16.884], [5.048, 8.715, 18.107], [9.853, 6.436, 12.305], [7.676, 2.224, 13.537], [5.968, 4.186, 17.33], [4.667, 5.792, 16.732], [5.262, 9.039, 12.867], [1.862, 8.484, 15.939]]}, "structure_after_r2SCAN": {"cell_angstrom": [10.5, 10.5, 28.0], "elements": "O O O O O O O O O Si O O Si Si O Si Si Si O O O O O O O Si O O O O O Si O O O O O O O O O O Si Si Si O Si O O O Si O O O Si Si O O Si Si Si O Si O Si Si O O Si O Si Si O Hf O O Hf Hf Hf O O Hf Hf O O O O Hf O O O O Hf Hf Hf Hf Hf O O O O Hf Hf O O O Hf O Hf O O O Hf Hf O O Hf O O Hf O Hf O O O Hf Hf O O O O O O Hf O O O O O O O O O O Ti O Ti Ti O O O O Ti O O O", "tags": "011011101101010001010010001001110010000111001101111111010001000001001111211122121221111211221111112221122222122211212222221212211111221222121111111111111111", "positions_angstrom": [[2.528, 2.356, 7.968], [2.472, 8.163, 11.043], [9.716, 10.255, 11.133], [9.384, 2.866, 5.695], [2.554, 2.724, 12.307], [0.125, 3.946, 12.067], [0.755, 5.443, 16.691], [5.701, 1.542, 8.353], [4.133, 2.144, 10.325], [1.47, 7.321, 10.107], [9.777, 0.232, 5.965], [1.233, 5.865, 10.736], [1.121, 2.605, 8.742], [10.188, 10.446, 12.71], [4.651, 5.591, 5.425], [5.046, 5.304, 8.579], [5.757, 1.38, 6.74], [10.356, 9.587, 9.79], [10.267, 6.33, 7.78], [5.743, 3.734, 15.582], [6.161, 8.542, 8.083], [0.676, 4.146, 8.585], [9.377, 7.323, 14.635], [8.3, 8.687, 6.413], [2.06, 7.514, 8.566], [2.782, 2.344, 6.349], [3.002, 0.185, 11.562], [6.246, 7.569, 5.64], [6.214, 5.723, 7.548], [-0.008, 8.0, 10.1], [1.432, 10.069, 9.565], [10.299, 5.346, 11.33], [2.756, 3.814, 5.661], [6.211, 10.37, 6.266], [6.682, 2.173, 10.835], [10.495, 1.789, 7.9], [9.468, 9.701, 8.419], [2.093, 6.323, 6.256], [4.251, 1.66, 6.127], [4.137, 9.36, 9.505], [1.057, 2.21, 10.289], [6.35, 8.359, 10.62], [6.706, 8.83, 6.586], [8.045, 3.649, 6.281], [2.792, 9.612, 10.381], [4.947, 1.477, 12.724], [3.29, 5.213, 6.244], [7.468, 7.956, 12.937], [0.345, 1.425, 12.737], [4.763, 6.673, 9.427], [3.629, 1.657, 11.768], [5.602, 4.059, 9.418], [6.981, -0.077, 12.134], [0.67, 9.225, 13.121], [1.117, 7.121, 7.295], [6.544, 1.465, 12.289], [1.428, 1.684, 5.7], [7.371, 4.934, 5.453], [9.78, 4.975, 8.547], [0.994, 2.605, 11.865], [6.162, 5.963, 5.942], [6.855, 2.518, 6.305], [9.676, 9.382, 6.848], [8.59, 4.231, 7.721], [10.389, 1.69, 6.269], [5.312, 8.216, 9.4], [3.717, 4.89, 7.774], [0.492, 8.458, 6.603], [6.432, 8.888, 12.13], [9.286, 5.153, 10.068], [5.567, 2.469, 9.674], [8.45, 6.762, 13.422], [2.418, 8.817, 22.475], [2.309, 5.369, 15.44], [9.566, 5.08, 18.814], [2.971, 0.62, 14.343], [0.669, 2.416, 22.045], [0.669, 7.665, 22.042], [0.53, 1.06, 18.342], [5.92, 6.376, 22.411], [3.723, 2.898, 17.361], [2.418, 5.001, 20.944], [4.169, 7.664, 22.043], [2.47, 0.203, 18.824], [7.848, 1.988, 16.158], [6.04, 10.343, 14.897], [5.752, 5.352, 18.671], [9.422, 10.252, 20.944], [9.07, 10.478, 13.905], [1.688, 6.369, 13.872], [9.416, 3.567, 22.468], [4.168, 9.132, 20.655], [7.783, 1.133, 18.154], [2.52, 1.848, 15.902], [5.848, 9.181, 16.772], [7.691, 3.807, 14.854], [-0.59, 3.877, 17.039], [6.704, 7.488, 17.029], [9.42, 6.378, 22.411], [2.42, 1.127, 22.417], [0.669, 3.881, 20.653], [4.422, 1.324, 18.44], [2.625, 9.244, 16.984], [7.671, 9.136, 20.651], [0.671, 1.154, 20.463], [7.672, 6.406, 20.457], [7.669, 2.414, 22.038], [9.42, 8.819, 22.469], [3.909, 6.569, 18.417], [5.916, 3.565, 22.464], [4.166, 1.153, 20.457], [5.92, 1.126, 22.408], [7.806, 6.288, 18.142], [0.551, 6.604, 18.384], [4.169, 6.404, 20.459], [6.086, 2.533, 18.22], [4.167, 2.415, 22.038], [7.668, 3.884, 20.65], [7.674, 1.156, 20.455], [9.418, 5.0, 20.943], [0.671, 6.403, 20.459], [5.919, 10.249, 20.942], [9.416, -0.052, 18.817], [2.419, 3.568, 22.47], [7.746, 10.121, 16.701], [5.918, 5.001, 20.942], [2.419, 10.25, 20.948], [9.354, 7.518, 18.104], [4.023, 0.417, 16.729], [1.087, 2.667, 17.224], [2.118, 7.846, 18.371], [9.626, 3.643, 15.121], [0.672, 9.129, 20.651], [7.67, 7.668, 22.039], [5.987, -0.048, 18.658], [2.419, 6.376, 22.414], [9.419, 1.126, 22.414], [4.166, 3.882, 20.648], [2.386, 5.341, 18.905], [5.919, 8.817, 22.468], [1.258, 0.257, 16.592], [9.354, 2.382, 18.317], [7.609, 5.445, 13.771], [2.392, 3.548, 14.925], [4.346, 9.969, 14.162], [4.092, 8.725, 15.466], [0.62, 7.784, 14.276], [7.775, 0.54, 15.055], [7.947, 4.792, 16.784], [4.387, 8.473, 17.958], [9.59, 6.403, 12.306], [7.334, 2.133, 13.543], [5.257, 3.994, 17.206], [3.958, 5.599, 16.631], [4.94, 8.936, 12.761], [1.408, 8.091, 15.858]]}, "run_times": ["melt and quench of 2 cells with the learned potential PET-MAD, 64 runs (156 atoms): 2,020 to 5,730 s each on 4 vCPUs (AMD EPYC, Intel Xeon).", "r²SCAN relaxation, 128 runs (156 atoms): 102 to 724 s each on 16 vCPUs (AMD EPYC, Intel Xeon).", "HSE06 single point, 4 runs (156 atoms): 364 to 575 s each on 16 vCPUs (AMD EPYC)."]}